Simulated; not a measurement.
{"step": "CHCCHCC* → CCCHCC* + H*", "covered_by": "Al*, 13 in the cell, or 14.3 a nm²", "face": "CoAl(110)", "about": "Part of a network of reactions for the thermal atomic layer deposition of CoAl on itself. The slab was cut from the crystal at rev-vdW-DF2's lattice (a = 2.839 Å), and is 6.2 Å thick, with its lowest 50% of atoms held and Al and Co outermost. It's the face that NiAl and RhAl have lowest in rev-vdW-DF2, and its surface energy is 5% above that of CoAl's own lowest, (210), at the middle of the film's range of chemical potentials. In rev-vdW-DF2's tests of this slab with Cl, CO and an adatom, a finer k-mesh than the energies' moved an energy of adsorption by up to 0.02 eV (0.8%), a wider cell (where the site was the same) by 0.006 eV (0.3%), and more held layers by 0.04 eV (1.9%), where the percentages are of those energies' mean size. The clean slab has no moment in rev-vdW-DF2, but r²SCAN+rVV10 has a magnetic state that is 41 meV an atom lower, which isn't used.", "method": "Plane-wave PAW DFT in our DFT code. rev-vdW-DF2 made the structures and vibrations, from starts that learned potentials proposed, and r²SCAN+rVV10, optB88-vdW and RPBE are single points on those structures. optB88-vdW is close kin to rev-vdW-DF2, so their agreement shows little. RPBE has no dispersion, so it binds large fragments too weakly, to the slab and to each other. A star marks what is adsorbed. Energies are electronic, with no zero-point energy unless they say so. PET-MAD ran with D3 dispersion. The slab is Al32Co32, with its lowest 32 atoms held, in a cell of 0.91 nm² by 25 Å, with a dipole correction. Its k-mesh is 2×2 shifted for structures and 3×3 shifted for energies, which are extrapolated from a Gaussian smearing of 0.2 eV. Each energy had a search for lower electronic states. rev-vdW-DF2's also tested for a magnet, and the other methods have spin only where it found one. In a bond or a structure the slab's atoms are marked (s) and the layer's (l), and z is from the slab's highest atom under the layer alone. Atoms count as bonded within 1.22 times the sum of their covalent radii plus 0.1 Å, and hollows of different stacking aren't told apart. Wavenumbers are with the slab held still, so by the reduced mass the stretch of a bond to one of its atoms is too low, by up to about half where that atom is much the lighter. The layer is held still too, so the stretch of a heavy atom's bond to one of its light atoms can be several times too low. The layer serves as the surface. Its atoms stay near their places in the lowest arrangement found in which all touch the slab, and none of the slab's moves by over about 1.8 Å. Each energy is taken against that layer alone. Whatever the equation names is added to the whole layer. Whether such a layer would form, or last at a process's temperature, isn't tested here. Each reactant and product is at its lowest found, in a cell of its own with the whole layer.", "the_layer_alone_in_rev-vdW-DF2": {"copies_by_their_bonds": {"Al to 2 Al and 2 Co": 8, "Al to 2 Al": 3, "no bond to the slab": 2}, "contacts_of_bonding_length_between_copies": {"Al–Al": 30}}, "search": "The learned potential PET-MAD began 18 scans and 40 guesses with the bonds half made, and refined the lowest. DFT tried 2 of its lowest paths, and a lower one may exist. Moves between sites are taken to be faster than the step.", "known_errors": ["Against 15 barriers of small molecules on Ru, Rh, Ir and NiAl, derived from measurements (three are those of functionals that match molecular beams, one of them RPBE), the mean absolute error was 0.41 eV (46% of the mean size) in rev-vdW-DF2, 0.50 (55%) in r²SCAN+rVV10, 0.35 (39%) in optB88-vdW and 0.16 (18%) in RPBE. On average rev-vdW-DF2 put the 7 from the gas 0.56 eV (77%) too low, the 5 splittings on the surface 0.29 eV (31%) too low and the 3 recombinations 0.28 eV (22%) too high. In rev-vdW-DF2, 29 differences between them of over 0.2 eV (0.87 on average) were 58% off, and 86% had the right sign. So rev-vdW-DF2 missed our pass mark (0.2 eV and 25%, with differences under 50% off and 85% right in sign). RPBE met it. Trends between faces are barely tested. No measured case had a halogen, a precursor or a large ligand, or was on Mo or a silicide.", "That check is of clean faces. Among spectators only two values were checked, water's binding among O on Ru and CO's barrier to burning among O on Rh (with 0.44 of a layer, against the measured 0.5), and the mean absolute error was 0.18 eV (20% of the mean size) in rev-vdW-DF2, 0.33 (37%) in r²SCAN+rVV10, 0.18 (21%) in optB88-vdW and 0.27 (30%) in RPBE. These are too few for a pass.", "A lower arrangement may exist. A fragment that is no step's reactant has seldom had such a start.", "Of 161 random states and tops on covered faces, a search twice as long from another seed found one lower by over 0.1 eV for 29 (18%), by 1.12 eV at most, and only a higher one for 25. It found one for 1 of the 2 that had none.", "In 14 random cases with no spin in the narrower cells, VASP's r²SCAN+rVV10 gave the saddles' heights over their two ends within 0.008 eV of this program's on average (1.0% of their mean size), and 0.04 eV at worst."], "outcome": "The top is a saddle that was converged on DFT's forces, with a negative curvature along its mode. DFT relaxations from its two sides gave the structures before and after it. Those could stop at 0.05 eV/Å, so either may be a shelf and no true minimum.", "top_above_the_reactants_eV": {"covered": {"rev-vdW-DF2": 1.69, "r²SCAN+rVV10": 1.78, "optB88-vdW": 1.69, "RPBE": 1.74, "range": "0.09 eV, 5% of their mean size (0.09 eV without RPBE)"}, "clean": {"rev-vdW-DF2": 1.04, "r²SCAN+rVV10": 1.13, "optB88-vdW": 1.06, "RPBE": 1.09}}, "top_above_the_products_eV": {"covered": {"rev-vdW-DF2": 1.44, "r²SCAN+rVV10": 1.38, "optB88-vdW": 1.61, "RPBE": 1.91, "range": "0.53 eV, 33% of their mean size (0.23 eV without RPBE)"}, "clean": {"rev-vdW-DF2": 0.81, "r²SCAN+rVV10": 0.93, "optB88-vdW": 0.78, "RPBE": 0.81}}, "reaction_energy_eV": {"covered": {"rev-vdW-DF2": 0.25, "r²SCAN+rVV10": 0.4, "optB88-vdW": 0.08, "RPBE": -0.17, "range": "0.57 eV, 253% of their mean size (0.32 eV without RPBE)", "signs": "differ, but only by RPBE's"}, "clean": {"rev-vdW-DF2": 0.23, "r²SCAN+rVV10": 0.2, "optB88-vdW": 0.27, "RPBE": 0.28}}, "rise_of_the_top_from_the_clean_face_eV": {"rev-vdW-DF2": 1.98, "r²SCAN+rVV10": 2.31, "optB88-vdW": 1.63, "RPBE": 1.81, "range": "0.68 eV, 35% of their mean size (0.68 eV without RPBE)", "signs": "agree"}, "rates": {"about": "By transition-state theory, at kT/h over the highest in free energy of the top and the two sides, with no tunnelling, diffusion or count of equivalent paths. Where two fragments meet, a constant is per site, and is to be multiplied by both coverages. The adsorbate's atoms vibrate harmonically on a rigid slab, with imaginary modes and those under 50 cm⁻¹ raised to that, which understates the entropy of what is loosely bound. They leave out the layer's own vibrations and the entropy of its arrangements.", "°C": [200, 300, 400], "forward": {"rev-vdW-DF2_zero_point_change_to_the_top_eV": -0.16, "rev-vdW-DF2_prefactor_over_the_top_at_300_°C_per_s": "3.3e+13", "log10_rate_constant_per_s": {"rev-vdW-DF2": [-2.9, 0.1, 2.2], "r²SCAN+rVV10": [-3.8, -0.7, 1.5], "optB88-vdW": [-2.9, 0.0, 2.1], "RPBE": [-3.4, -0.4, 1.8], "range": [0.9, 0.8, 0.7], "range_without_RPBE": [0.9, 0.8, 0.7]}}, "backward": {"rev-vdW-DF2_zero_point_change_to_the_top_eV": -0.06, "rev-vdW-DF2_prefactor_over_the_top_at_300_°C_per_s": "6.7e+12", "log10_rate_constant_per_s": {"rev-vdW-DF2": [-1.9, 0.7, 2.5], "r²SCAN+rVV10": [-1.2, 1.3, 3.0], "optB88-vdW": [-3.7, -0.8, 1.3], "RPBE": [-6.9, -3.4, -1.0], "range": [5.7, 4.7, 4.0], "range_without_RPBE": [2.5, 2.1, 1.7]}}}, "in_rev-vdW-DF2": {"apart": {"CHCCHCC*": "C to 4 Al; C to 1 Al (×2); C to 2 Al", "CCCHCC*": "C to 4 Al; C to 1 Al (×2); C to 2 Al", "H*": "H to 1 Al"}, "along_the_path": {"before": {"eV_against_the_top_on_the_structures_mesh": -1.63, "parting_C6–H7_Å": 1.11, "bonded": "C to 3 Al (×2); C to 1 Al; C to 2 Al"}, "top": {"eV_against_the_top_on_the_structures_mesh": 0.0, "parting_C6–H7_Å": 1.76, "bonded": "C to 2 Al (×2); C to 1 Al; C to 3 Al; H to 1 Al"}, "after": {"eV_against_the_top_on_the_structures_mesh": -0.87, "parting_C6–H7_Å": 3.08, "bonded": "C to 2 Al (×2); C to 3 Al; H to 1 Al"}}, "at_the_top": {"bonds_to_the_slab_Å": {"C1–Al(l)": [2.03, 2.07], "C2–Al(l)": [2.52], "C5–Al(l)": [1.99, 2.43], "C6–Al(l)": [2.06, 2.11, 2.15], "H7–Al(l)": [1.72]}, "own_bonds_Å": {"C1–C2": 1.28, "C2–C3": 1.38, "C3–H4": 1.09, "C3–C5": 1.42, "C5–C6": 1.4}, "bader_charge_e": "not given, as its basins were doubtful", "work_function_eV": {"the_layer_alone": 4.09, "with_it": 4.14}, "wavenumbers_cm-1": "1050i 133 182 276 293 314 316 337 444 482 500 601 705 786 969 1067 1252 1336 1428 1803 3041", "structure_Å": "C1 0.00 0.00 3.24; C2 0.64 -0.75 4.06; C3 1.60 -1.61 4.56; H4 1.74 -1.82 5.62; C5 2.39 -2.14 3.51; C6 3.55 -2.91 3.41; H7 4.52 -2.28 4.74; Al(l) 0.50 1.85 2.46; Al(l) -1.59 0.42 2.04; Al(l) 1.60 -1.42 1.83; Al(l) 4.54 -1.01 3.58; Al(l) 3.05 -4.81 2.65; Al(l) 4.97 -3.33 1.98"}}, "notes_on_the_results": {"doubts": ["CHCCHCC* moves an atom of the slab or the layer by 1.56 Å, so it doesn't simply lie on the face as that was cut.", "CCCHCC* moves an atom of the slab or the layer by 0.95 Å, so it doesn't simply lie on the face as that was cut.", "The top moves an atom of the slab or the layer by 1.36 Å, so it doesn't simply lie on the face as that was cut."]}, "run_times": ["a search for a fragment's layers with the learned potential PET-MAD (84 atoms): 1,540 s on 16 vCPUs (AMD EPYC).", "anneals by molecular dynamics, and relaxations with a learned potential, and not DFT (77 atoms): 107 s on one shared H100.", "relaxations with a learned potential, and not DFT (77 atoms): 1 s on one shared H100.", "rev-vdW-DF2 relaxation of a slab in our DFT code, 5 runs (77 atoms): 40 to 101 s each on 16 vCPUs (AMD EPYC).", "rev-vdW-DF2 single point on a slab in our DFT code, with a search for lower electronic states, 4 runs (77 to 84 atoms): 25 to 481 s each on 16 vCPUs (AMD EPYC).", "a search for a fragment's poses with the learned potential PET-MAD (84 atoms): 943 s on 16 vCPUs (AMD EPYC).", "a search for a step's saddles with the learned potential PET-MAD (84 atoms): 825 s on 16 vCPUs (Intel Xeon).", "rev-vdW-DF2 search for a saddle and its ends in our DFT code, with the learned potential PET-MAD choosing the steps (84 atoms): 474 s on 16 vCPUs (AMD EPYC).", "r²SCAN+rVV10 single point on a slab in our DFT code, with a search for lower electronic states, 2 runs (77 to 84 atoms): 81 to 115 s each on 16 vCPUs (AMD EPYC).", "optB88-vdW single point on a slab in our DFT code, with a search for lower electronic states, 2 runs (77 to 84 atoms): 29 to 94 s each on 16 vCPUs (AMD EPYC, Intel Xeon).", "RPBE single point on a slab in our DFT code, with a search for lower electronic states, 2 runs (77 to 84 atoms): 29 to 61 s each on 16 vCPUs (AMD EPYC, Intel Xeon).", "rev-vdW-DF2 force constants of an adsorbate by finite differences in our DFT code, 2 runs (84 atoms): 194 to 253 s each on 16 vCPUs (AMD EPYC)."]}